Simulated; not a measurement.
{"formula": "AgCu2AsS4", "space_group": "I-42m", "property": "point defect", "of": {"defect": "N on S's site"}, "method": {"name": "HSE06 supercell at one k-point, with the atoms held where r²SCAN left them after a search in PBEsol, and corrected for its size", "program": "VASP 6.6.1, with our DFT code for the band gap and the permittivities, our DFT code for the step to the valence-band top, and pydefect 0.10.1 for the correction", "known_error": "Only two deep acceptors' levels were checked, which were 0.06 and 0.13 eV deeper than measured. Any check of this hybrid's levels against measurement, here or in the notes, used r²SCAN's step from the supercell's highest filled level to the valence-band top. None was repeated with the hybrid's own step, which is used here. That step is calculated in our DFT code, and is taken to be the same in VASP."}, "notes": ["Only the nearest neighbours are listed, so longer bonds may be left out.", "The remaining notes are on the crystal's structure and ground state.", "r²SCAN puts Cu's and Ag's filled d levels too high, so such a compound's gap is typically 0.6 to 1.1 eV too narrow, and can close."], "caution": "Some of these results are doubtful; see the notes after them.", "values": {"host_band_gap_eV": 1.2, "stable_charges": [0, -1], "transition_levels": [{"charges": "0/-1", "above_valence_band_eV": null, "below_conduction_band_eV": null}]}, "structure": {"cell": {"a": 5.53, "c": 10.172}, "sites": [["Ag", "2a", 0, 0, 0], ["Cu", "4d", 0, 0.5, 0.25], ["As", "2b", 0, 0, 0.5], ["S", "8i", 0.2265, 0.2265, 0.3661]], "relaxed_in": "r²SCAN", "starting_structure": "a calculated one from the Alexandria database"}, "ground_state": {"method": "r²SCAN", "program": "our DFT code", "energy_above_hull_meV_per_atom": 21, "magnetic_order": "none"}, "notes_on_the_results": {"notes": ["Charges from +1 to −1 were calculated, in a supercell of 48 atoms whose images lie 10.1 Å apart. There, at one mean-value k-point, away from Γ, VASP relaxed ten defect structures with PBEsol, and then, with r²SCAN, the best at each charge that the defect held. A relaxation stops, often at its first step in the second functional, once it is predicted to gain under 4 meV more in the first or 8 meV in the second, and that gain is counted. One that runs out of steps may have up to 50 meV left. The size correction (after Kumagai and Oba) uses a static permittivity of 12.1 to 13.4 by axis, from our DFT code's perturbation theory with r²SCAN. That functional gives this crystal a direct gap of only 0.41 eV, so the permittivity is a rough one, from a coarse k-mesh that avoids the points of high symmetry.", "VASP then ran HSE06 on four of the defect's structures and on the perfect cell, with the atoms held. Those are the states that were stable in r²SCAN or might become so, and the hybrid hasn't tested any other charge. The valence-band top is the perfect cell's highest level, moved by HSE06's own step from its k-point to the true top, and the gap of 1.2 eV is HSE06's by our DFT code. The step from the perfect cell's highest filled level to the valence-band top is 0.33 eV, by two HSE06 runs in our DFT code on r²SCAN's structures: the perfect supercell at its one k-point, and the crystal's own cell on a k-mesh. Having only one k-point shifts that level, usually downwards through the exact exchange, and counting the step from it cancels that error.", "A carrier that is widely spread in r²SCAN isn't shown to be localised in the hybrid. In so small a cell its exchange with itself and the size correction then make its level too deep, so that isn't settled. In our tests such acceptors came out 0.15 to 0.35 eV deeper than measured.", "As the Fermi level rises through the gap, the defect's charge goes from 0 to −1. (0/−1) isn't settled, and came out 0.07 eV above the valence-band top and 1.13 eV below the conduction-band bottom. No positive state was found to be stable in the gap.", "Counting from the valence-band top, the study from r²SCAN's energies, in the same gap, has (0/−1) shallow, about 0.04 eV from the valence-band top by a hydrogen-like model.", "At a charge of −1, it has 1 As at 1.76 Å, 2 Cu at 1.96 Å and 1 Ag at 2.27 Å, where S had 1 As at 2.23 Å, 2 Cu at 2.29 Å and 1 Ag at 2.54 Å. At a charge of 0, with one unpaired electron and 50% of the atoms' spin on two Cu and one N, it has 1 As at 1.76 Å, 2 Cu at 1.97 Å and 1 Ag at 2.27 Å, where S had 1 As at 2.23 Å, 2 Cu at 2.29 Å and 1 Ag at 2.54 Å.", "At a charge of 0, HSE06 leaves a force of 0.8 eV/Å, net of any in the perfect cell, on an atom, so that state might gain up to some tenths of an eV by relaxing."]}, "run_times": {"this_property": ["Our DFT code, r²SCAN single point (8 atoms, 75 k-points): 4 s on 4 vCPUs (AMD EPYC 9R45).", "Our DFT code, HSE06 single point with band energies (8 atoms, 5×5×5 k-mesh, bands at 1 k-point): 59 s on 16 vCPUs (AMD EPYC).", "Our DFT code, r²SCAN single point with band energies (8 atoms, 147 k-points, bands at 4 k-points): 10 s on 4 vCPUs (AMD EPYC).", "Our DFT code, r²SCAN DFPT permittivity and Born charges with their ground state (8 atoms, 75 k-points): 13 min on 4 vCPUs (Intel Xeon Platinum 8488C).", "Our DFT code, r²SCAN DFPT Γ-point phonons with their ground state (8 atoms, 75 k-points): 22 min on 4 vCPUs (Intel Xeon 6975P-C).", "pydefect, finite-size charge corrections, 11 runs: 2 to 4 s each on 4 vCPUs, summing to 25 s.", "Our DFT code, HSE06 single point of the perfect supercell for the step to the valence-band top (48 atoms, 1 k-point): 15 s on 16 vCPUs (Intel Xeon).", "Our DFT code, HSE06 single point with band edges for the step to the valence-band top (8 atoms, 125 k-points): 21 s on 16 vCPUs (Intel Xeon).", "Its runs, timed or not, include those on the perfect crystal, and the semilocal search for the defect's structures."]}}